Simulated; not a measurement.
{"formula": "C14H18CdO12S2", "space_group": "P-1", "property": "orbital make-up of the electronic states", "method": {"name": "r²SCAN+rVV10, with Löwdin's projections of the states", "program": "our DFT code", "known_error": "In our tests on 61 crystals, our DFT code and VASP agreed within 0.05 eV on a centre and 1 point on a share nine times in ten, but another choice of orbitals often changes a share by 10 to 60% of itself, and typically moves a centre by 0.1 eV, or by 0.3 for an early metal's d and 0.7 for a metal's p."}, "notes": ["Our DFT code projects the states on free atoms' orbitals, made orthogonal by Löwdin's method, and our own script averages over energy, so counts and shares are approximate.", "A shell's centre is the mean energy of the middle 80% of its filled states, over all its element's atoms, and its marks are the means around their 10% and 90% points. Its count includes its share of the bonds, so a formally empty shell has one too.", "What a shell has below the lowest energy that is counted, as in the 2s bands of N, O and F, is left out, so its count can be short.", "In our tests against measurement (in arXiv:1505.05245 and arXiv:2007.11150), r²SCAN put the d states of Zn and Cd 1.6 to 3.2 eV too high.", "Energies are from the valence-band top, and states are counted down to −12 eV, or −17 for Cd 4d. A shell may have gaps between its marks, so its centre is a mean and needn't be a level. Weight in a distant band can pull a mark far out, and the centre too.", "The shares of the highest filled and the lowest empty state are means over any states that are degenerate with them. Those within 0.3 eV can differ, since a flatter band nearby can outweigh that state.", "The rest of the states lies in shells that aren't named, such as most elements' outer s, or in no orbital, as between the atoms. Most metals' empty p shells aren't projected on, so their neighbours' counts and shares take in part of that weight.", "The remaining notes are on the crystal's structure and ground state.", "The gap in r²SCAN+rVV10 is typically 20 to 30% too narrow, by our tests."], "structure": {"cell": {"a": 5.673, "b": 6.899, "c": 11.709, "alpha": 94.99, "beta": 89.2, "gamma": 106.85}, "sites": [["Cd", "1a", 0, 0, 0], ["H", "2i", 0.0337, 0.6289, 0.8833], ["H", "2i", 0.0848, 0.7133, 0.2976], ["H", "2i", 0.1431, 0.2954, 0.1964], ["H", "2i", 0.1183, 0.6381, 0.5005], ["H", "2i", 0.0992, 0.1422, 0.5154], ["H", "2i", 0.1279, 0.0455, 0.7134], ["H", "2i", 0.3304, 0.4155, 0.9018], ["H", "2i", 0.3564, 0.6023, 0.7581], ["H", "2i", 0.4269, 0.646, 0.9443], ["C", "2i", 0.2625, 0.7465, 0.3397], ["C", "2i", 0.2816, 0.7023, 0.4519], ["C", "2i", 0.2759, 0.1697, 0.557], ["C", "2i", 0.2928, 0.1196, 0.6678], ["C", "2i", 0.4596, 0.2933, 0.3748], ["C", "2i", 0.4753, 0.8369, 0.2812], ["C", "2i", 0.5124, 0.745, 0.5042], ["O", "2i", 0.0842, 0.2924, 0.1178], ["O", "2i", 0.1902, 0.8342, 0.1103], ["O", "2i", 0.2572, 0.2486, 0.3271], ["O", "2i", 0.3307, 0.6243, 0.6754], ["O", "2i", 0.319, 0.5506, 0.8875], ["O", "2i", 0.3828, 0.1798, 0.9305], ["S", "2i", 0.4583, 0.9294, 0.1438]], "relaxed_in": "r²SCAN+rVV10", "starting_structure": "a measured one from the Crystallography Open Database"}, "values": {"filled_shells": {"Cd 4d": {"electrons_per_atom": 10.0, "centre_eV": -6.6, "lower_mark_eV": -7.4, "upper_mark_eV": -4.5}, "H 1s": {"electrons_per_atom": 0.5, "centre_eV": -6.61, "lower_mark_eV": -9.8, "upper_mark_eV": -3.3}, "C 2p": {"electrons_per_atom": 2.6, "centre_eV": -4.83, "lower_mark_eV": -9.4, "upper_mark_eV": -1.1}, "O 2p": {"electrons_per_atom": 4.8, "centre_eV": -4.04, "lower_mark_eV": -8.1, "upper_mark_eV": -1.4}, "S 3p": {"electrons_per_atom": 2.4, "centre_eV": -4.95, "lower_mark_eV": -7.6, "upper_mark_eV": -0.2}}, "shares_within_0.3_eV_of_the_valence_band_top_percent": {"O 2p": 49, "S 3p": 22, "C 2p": 12, "H 1s": 2, "Cd 4d": 1, "the rest": 14}, "shares_within_0.3_eV_of_the_conduction_band_bottom_percent": {"C 2p": 74, "O 2p": 16, "S 3p": 2, "H 1s": 1, "the rest": 7}, "shares_of_the_highest_filled_state_percent": {"O 2p": 51, "S 3p": 20, "C 2p": 13, "Cd 4d": 2, "H 1s": 1, "the rest": 14}, "shares_of_the_lowest_empty_state_percent": {"C 2p": 75, "O 2p": 16, "S 3p": 2, "H 1s": 1, "the rest": 6}}, "ground_state": {"method": "r²SCAN+rVV10", "program": "our DFT code", "energy_above_hull_meV_per_atom": 162, "magnetic_order": "none"}, "notes_on_the_results": {"notes": ["The remaining notes are on the crystal's structure and ground state.", "Its volume ends 7% smaller than in the measured structure from which it began. The calculation leaves out thermal and zero-point expansion."]}, "run_times": {"this_property": ["Our DFT code, r²SCAN+rVV10 single point with density of states (47 atoms, 60 k-points, 450-point k-mesh for the density of states): 82 s on 16 vCPUs (AMD EPYC)."]}}